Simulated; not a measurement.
{"formula": "KGa2Cl7", "space_group": "Pna2_1", "property": "lattice thermal conductivity", "of": {"temperature_K": 300}, "method": {"name": "the phonons' Boltzmann equation with three-phonon, four-phonon and isotope scattering, and wave-like tunnelling between branches, on forces from r²SCAN+rVV10", "program": "The DFT code, phono3py 4.13 and FourPhonon 1.3, with our own scripts for the force constants", "known_error": "In our tests near 300 K, some in PBEsol, crystals that were too anharmonic for this method or had imaginary modes came out at 0.3 to 4 times the measured value."}, "notes": ["The crystal is taken as perfectly ordered, and any mixing of its elements on one kind of site, as in a solid solution, would usually lower the conductivity, and greatly if their masses differ widely.", "An element's sites are numbered in the order in which the structure lists them.", "Wavevectors q are in the reciprocal axes of the conventional cell.", "The remaining notes are on the crystal's structure and ground state.", "The gap of a halide in r²SCAN+rVV10 is typically 25 to 35% too narrow, by our tests."], "caution": "Some of these results are doubtful; see the notes after them.", "structure": {"cell": {"a": 11.636, "b": 8.72, "c": 10.643}, "sites": [["K", "4a", 0.1151, 0.1197, 0], ["Ga", "4a", 0.1114, 0.6196, 0.1395], ["Ga", "4a", 0.1748, 0.0719, 0.3828], ["Cl", "4a", 0.0054, 0.8102, 0.1979], ["Cl", "4a", 0.0102, 0.1683, 0.3335], ["Cl", "4a", 0.0261, 0.4628, 0.0145], ["Cl", "4a", 0.1604, 0.8665, 0.4968], ["Cl", "4a", 0.2084, 0.5103, 0.2863], ["Cl", "4a", 0.2091, 0.5537, 0.7264], ["Cl", "4a", 0.2462, 0.7488, 0.0184]], "relaxed_in": "r²SCAN+rVV10", "starting_structure": "a calculated one from the Open Quantum Materials Database"}, "values": {"conductivity_W_per_m_K": null}, "ground_state": {"method": "r²SCAN+rVV10", "program": "dft", "energy_above_hull_meV_per_atom": 0, "magnetic_order": "none"}, "notes_on_the_results": {"notes": ["The conductivity isn't settled, since at 300 K the calculated widths of its phonons are on average 9.8% of their frequencies, and we trust this perturbation theory only up to 8%. Without four-phonon scattering, whose calculated rates are unsure once they are so high, the mean width would be 6.0%. The fitted force constants give no imaginary phonon.", "The solution itself came to 0.30 W/(m K), as a mean over directions. That and the figures below may be far off, and count as no values. In our tests, crystals that were too anharmonic mostly came out at 0.4 to 0.9 times their measured conductivities, but CuI at 4 times. The force constants were fitted to the forces in 70 randomly displaced supercells, with Born charges found by perturbation theory with r²SCAN.", "By direction, the solution came to 0.29 W/(m K) along a, 0.27 along b and 0.33 along c.", "The heat capacity is 1.42 MJ/(m³ K). In displacements as large as classical thermal motion's, the cubic forces are 21% of the harmonic ones. The strongest bonds set that figure, which says little of a loosely held atom. Over all the modes, most of which carry little heat, the phonons' widths are on average 9.8% of their frequencies, and would be 6.0% without four-phonon scattering. Four-phonon collisions make 26% of the scattering of those that carry the heat.", "Half of the heat is carried by phonons below 20 cm⁻¹, and nine tenths below 58, in a spectrum that reaches 421 and whose widest gap runs from 173 to 275. Half is carried by free paths of over 4.9 nm, in modes that hold 0.39% of the heat capacity. Half is carried by phonons that are faster than 1.5 km/s, and half by those that live longer than 3.2 ps. These medians follow whichever modes still carry the heat, so more scattering can raise them.", "By frequency, in steps of 20 cm⁻¹ from zero, the shares of the heat are 52, 33, 5, 2, 2 and 1%, with 4% above 120. By branch, counted from the lowest at each wavevector, the first 6 carry 25, 28, 23, 3, 1 and 1%, and the other 114 together 18%.", "These are the 8 modes with the largest shares of the heat on this mesh of 125 wavevectors, each with its number of equivalent wavevectors, its frequency, speed and lifetime, and their joint share: branch 3 at q = (1/5, 0, 0), ×2, 16 cm⁻¹, 2.7 km/s, 8.9 ps, 6.6%; branch 3 at q = (0, 1/5, 0), ×2, 21 cm⁻¹, 2.5 km/s, 4.6 ps, 4.2%; branch 2 at q = (0, 0, 1/5), ×2, 11 cm⁻¹, 1.7 km/s, 12 ps, 3.8%; branch 3 at q = (0, 0, 1/5), ×2, 16 cm⁻¹, 2.5 km/s, 5.5 ps, 3.8%; branch 2 at q = (1/5, 0, 1/5), ×4, 14 cm⁻¹, 1.6 km/s, 7.2 ps, 3.4%; branch 3 at q = (1/5, 1/5, 0), ×4, 25 cm⁻¹, 2.2 km/s, 3.2 ps, 3.4%; branch 2 at q = (1/5, 1/5, 1/5), ×8, 18 cm⁻¹, 1.5 km/s, 3.3 ps, 2.8%; branch 1 at q = (1/5, 0, 0), ×2, 9 cm⁻¹, 1.5 km/s, 12 ps, 2.8%. The modes nearest Γ also stand for the longer waves that the mesh misses, so their shares, and those of the lowest frequencies, depend on the mesh. The four-phonon rates are sampled at random, so the lifetime and share of a mode that is scattered mostly that way can be far off.", "It would be 13% higher without four-phonon scattering, 1% higher with one isotope of each element, and the same by relaxation times. Tunnelling between modes gives 69% of it, or 0.20 W/(m K), which is left out of the shares of the heat above. Our own correction for the longest sound waves, which phono3py's mesh samples poorly, gives 7% of the conductivity. In grains of 100 nm, whose walls scatter every phonon, it is 0.29 W/(m K), or 97% as much. That includes 0.20 W/(m K) of tunnelling, which was calculated again with the walls' scattering added to the modes' widths. Of the heat in those grains, tunnelling aside, half is carried below 20 cm⁻¹ and nine tenths below 65, and the lowest three branches carry 74%. With tunnelling, the conductivity within such a grain is 0.28 W/(m K) along a, 0.27 along b and 0.32 along c. Tunnelling isn't calculated again for the mean values without four-phonon scattering and with one isotope of each element, but is held at 0.20 W/(m K).", "By the fitted force constants, the lowest optical mode at Γ is 29 cm⁻¹, with 52% of its kinetic energy on Cl (12% on Cl6), 25% on K and 23% on Ga (14% on Ga1); and the lowest mode of the waves that double the cell, at q = (1/2, 0, 0), is 20 cm⁻¹, with 56% of its kinetic energy on Cl (10% on Cl1), 31% on Ga (17% on Ga1 and 14% on Ga2) and 13% on K. Under 40 cm⁻¹ the fit can be off by tens of cm⁻¹, and can hide a weak instability. A mode can be low because its atoms are heavy, so these shares needn't show which atom is held most loosely.", "At 300 K its phonons are strongly damped. Heat then also shifts their frequencies, which is left out, and can change the value by a third or more.", "A separate calculation of its harmonic spectrum, by frozen waves, found no imaginary mode at its own wavevectors.", "The remaining notes are on the crystal's structure and ground state.", "Learned potentials relaxed some other structures of this formula and put them higher, and DFT didn't calculate them, so one may still be lower."]}, "run_times": {"this_property": ["Drawing of randomly displaced supercells: 7 s on 4 vCPUs (AMD EPYC).", "r²SCAN+rVV10 single point, 74 runs: from 8 s (120 atoms, 1 k-point) to 3.0 min (200 atoms, 4 k-points) on 16 vCPUs, summing to 48 min.", "r²SCAN DFPT permittivity and Born charges with their ground state (40 atoms, 12 k-points, further k-points of its own for the field's response): 60 s on 16 vCPUs (Intel Xeon).", "phono3py and FourPhonon, phonon Boltzmann transport with three-phonon scattering and randomly sampled four-phonon processes, after a fit of force constants to given forces (40 atoms, 125 three-phonon q-points): 14 min on 16 vCPUs (AMD EPYC).", "Together these used 17 vCPU-hours."]}}